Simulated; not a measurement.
{"formula": "Sr2Pd3GeSb4", "space_group": "P-4m2", "property": "Mössbauer parameters", "of": {"nucleus": "121Sb"}, "method": {"name": "r²SCAN", "program": "dft", "known_error": "In our tests its isomer shifts missed 16 measured ones by 0.5 mm/s on average, and its quadrupole couplings missed 83 measured ones of various elements, three of them Sb's, by 10% in the median."}, "notes": ["The parameters are for atoms at rest. Velocities are for the γ ray of 37.13 keV. The coupling is eQVzz, for the ground level's tabulated quadrupole moment Q of −543 mb (Stone, IAEA, INDC(NDS)-0833, 2021). A site's number counts its element's sites in the structure's order.", "The isomer shift is against InSb, from the density at the nucleus by a straight line that is fitted to the measured shifts of 16 sites. In our tests that line put InSb itself at +0.47 mm/s, and not at zero. How well it ranks similar crystals hasn't been tested.", "Spin–orbit coupling is left out, which can move the gradients at and beside Sb. In our tests it moved some heavy elements' by next to nothing, and Bi's in Bi₂Se₃ by over half."], "values": {"sites": {"Sb1": {"isomer_shift_mm_per_s": -0.48, "quadrupole_coupling_mm_per_s": 8.35, "Vzz_1e21_V_per_m2": -19.0, "asymmetry": 0, "Vzz_axis": "along c"}, "Sb2": {"isomer_shift_mm_per_s": -0.76, "quadrupole_coupling_mm_per_s": 10.29, "Vzz_1e21_V_per_m2": -23.5, "asymmetry": 0, "Vzz_axis": "along c"}, "Sb3": {"isomer_shift_mm_per_s": 0.38, "quadrupole_coupling_mm_per_s": -9.82, "Vzz_1e21_V_per_m2": 22.4, "asymmetry": 0.2, "Vzz_axis": "at right angles to c"}}, "mean_isomer_shift_mm_per_s": -0.12}, "structure": {"cell": {"a": 4.767, "c": 10.679}, "sites": [["Sr", "2g", 0, 0.5, 0.2496], ["Pd", "1a", 0, 0, 0], ["Pd", "2g", 0, 0.5, 0.6217], ["Ge", "1b", 0.5, 0.5, 0], ["Sb", "1c", 0.5, 0.5, 0.5], ["Sb", "1d", 0, 0, 0.5], ["Sb", "2g", 0, 0.5, 0.868]], "relaxed_in": "r²SCAN", "starting_structure": "a calculated one from the Alexandria database"}, "ground_state": {"method": "r²SCAN", "program": "dft", "energy_above_hull_meV_per_atom": 76, "magnetic_order": "none"}, "notes_on_the_results": {"notes": ["By Löwdin's projections, Sb1's valence shell holds 1.61 s and 3.44 p electrons, of which the p orbital along the axis of Vzz holds 1.30 electrons, and the two across it 1.07 each on average; Sb2's valence shell holds 1.62 s and 3.38 p electrons, of which the p orbital along the axis of Vzz holds 1.31 electrons, and the two across it 1.04 each on average; Sb3's valence shell holds 1.52 s and 3.45 p electrons, of which the p orbital along the axis of Vzz holds 0.96 electrons, and the two across it 1.24 each on average. These counts move charge from anions to cations, so they compare only between sites with like neighbours, and to about 0.03 electron. In our tests such counts followed large changes of a gradient, but not always those of about 10%. In a few test crystals an s electron was worth about −19 mm/s of shift, and a p electron +1."]}, "run_times": {"this_property": ["r²SCAN single point with electric field gradients, 2 runs (10 atoms): 18 s (768 k-points) and 25 s (1,620 k-points) on 16 vCPUs (AMD EPYC).", "r²SCAN single point (10 atoms, 384 k-points): 44 s on 4 vCPUs (AMD EPYC).", "Together these used 14 vCPU-minutes."]}}